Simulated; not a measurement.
{"formula": "AcAu3Sc4O12", "space_group": "Im-3", "property": "electric field gradients and quadrupole couplings", "method": {"name": "r²SCAN", "program": "dft", "known_error": "These runs use's own PAW data, which differ from the ground state's."}, "notes": ["The gradients are for atoms at rest. Vzz is the tensor's principal value of largest size. A coupling is the size of eQVzz/h, for the isotope's tabulated quadrupole moment Q (Stone, IAEA, INDC(NDS)-0833, 2021).", "Spin–orbit coupling is left out, which can move the gradients at and beside Au. In our tests it moved some heavy elements' by next to nothing, and Bi's in Bi₂Se₃ by over half.", "The remaining notes are on the crystal's structure and ground state.", "In our tests on compounds of Rh, Ir, Pd, Pt or Au with oxygen or a halogen, the gap in r²SCAN was typically 30 to 50% narrower than HSE06's, which may itself be too wide."], "values": {"sites": {"Au": {"Vzz_1e21_V_per_m2": 7.54, "asymmetry": 0.67, "Vzz_axis": "along ⟨100⟩", "isotope": "197Au", "quadrupole_coupling_size_MHz": 99.7, "highest_NQR_line_MHz": 53.4}, "Sc": {"Vzz_1e21_V_per_m2": -0.83, "asymmetry": 0.0, "isotope": "45Sc", "quadrupole_coupling_size_MHz": 4.41, "highest_NQR_line_MHz": 0.945}, "Ac": {"Vzz_1e21_V_per_m2": 0.0}, "O": {"Vzz_1e21_V_per_m2": 11.8, "asymmetry": 0.18, "isotope": "17O", "quadrupole_coupling_size_MHz": 7.32, "highest_NQR_line_MHz": 2.18}}}, "structure": {"cell": {"a": 7.885}, "sites": [["Au", "6b", 0, 0.5, 0.5], ["Sc", "8c", 0.25, 0.25, 0.25], ["Ac", "2a", 0, 0, 0], ["O", "24g", 0, 0.1668, 0.3042]], "relaxed_in": "r²SCAN", "starting_structure": "a calculated one from the Alexandria database"}, "ground_state": {"method": "r²SCAN", "program": "dft", "energy_above_hull_meV_per_atom": 0, "magnetic_order": "none"}, "notes_on_the_results": {"notes": ["By Löwdin's projections in the DFT code, Au's d orbitals hold 9.02 electrons, and dxy + dx²−y² − (dxz + dyz)/2 − dz² is +0.32, with z along the axis of Vzz. These counts move charge from anions to cations, so they compare only between sites with like neighbours, and to about 0.03 electron. A positive imbalance makes Vzz more positive, but uneven p orbitals, which aren't counted, often outweigh it.", "The gradient at Au is less sure than the known error says. Those of linear gold(I) were 11 to 38% too small, and those of square-planar gold(III) up to 1.9 mm/s off, most of all where the measured one is near zero."]}, "run_times": {"this_property": ["r²SCAN single point with electric field gradients (20 atoms, 6×6×6 k-mesh): 47 s on 4 vCPUs (Intel Xeon).", "r²SCAN single point (20 atoms, 6×6×6 k-mesh): 51 s on 4 vCPUs (Intel Xeon).", "Together these used 6.5 vCPU-minutes."]}}